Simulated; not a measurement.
{"formula": "Cu2MnSnTe2S2", "space_group": "C2", "property": "refractive index and optical absorption", "method": {"name": "r²SCAN by independent particles, moved to HSE06's gap, without excitons, local fields, phonons or spin–orbit coupling", "program": "dft", "known_error": "We have no test on magnets, and in our tests on 54 other crystals with direct gaps over 1.2 eV, it missed the refractive index measured below the gap by 3% on average."}, "notes": ["HSE06 can hold up moments and open a false gap in a compound that is really a metal, as many with one d electron or a mixed valence are.", "The onsets share the error of HSE06's gap. In our tests on 44 magnetic insulators of 3d metals, HSE06 missed the measured gap, mostly an edge of absorption, by 0.7 eV on average, and was usually too wide.", "The remaining notes are on the crystal's structure and ground state.", "r²SCAN can choose the wrong magnetic order, or give one to a crystal that really has none."], "caution": "The crystal's structure or ground state is in some doubt; see the notes after the results.", "values": {"refractive_index_at_long_wavelengths": 3.16, "electronic_permittivity": 10.0, "refractive_index_at_589_nm": 3.22, "refractive_index_at_589_nm_by_polarisation": {"at 32° from a": 2.98, "along b": 3.07, "at 58° from c": 3.59}, "birefringence_at_long_wavelengths": 0.256, "birefringence_at_589_nm": 0.61, "abbe_number": null, "onset_of_direct_absorption_at_1_per_μm_eV": 1.0, "onset_above_band_gap_eV": 0.03, "onset_of_direct_absorption_at_10_per_μm_eV": 1.59, "direct_absorption_at_589_nm_per_μm": 17, "efficiency_of_an_ideal_solar_cell_0.5_μm_thick_by_direct_absorption_percent": 30.1}, "structure": {"cell": {"a": 12.873, "b": 5.808, "c": 5.839, "beta": 116.17}, "sites": [["Cu", "4c", 0.2499, 0, 0.3007], ["Mn", "2a", 0, 0.4508, 0], ["Sn", "2b", 0, 0.0262, 0.5], ["Te", "4c", 0.1405, 0.7433, 0.8964], ["S", "4c", 0.1335, 0.2531, 0.3818]], "relaxed_in": "r²SCAN", "starting_structure": "a calculated one from the Open Quantum Materials Database"}, "ground_state": {"method": "r²SCAN", "program": "dft", "energy_above_hull_meV_per_atom": 72, "magnetic_order": "antiferromagnetic"}, "notes_on_the_results": {"notes": ["Every transition is moved up by 0.62 eV, which makes the least direct gap 0.97 eV, as in HSE06. That is also its band gap.", "The transition across r²SCAN's least direct gap is allowed: its Kane energy 2|p|²/m is 1.17 eV, as a mean over polarisations. Another strong transition lies only 0.10 eV higher, and isn't counted.", "Some polarisation reaches 1 per μm at 0.97 eV, and at 1.11 eV all of them do, a spread of 0.14 eV. The first polarisation lies at 11° from a and the last at 36° from c, 89° apart.", "Up to 8 eV, the mean ε₂, smoothed by 0.1 eV, has peaks of 5.9 at 1.9 eV, 9.4 at 3.1 eV and 8.5 at 4.7 eV.", "Light of 589 nm lies above the direct gap, so the index there is the real part of a complex one, which we haven't tested and which can change fast with the wavelength. The mean index doesn't rise from 656 nm to 486, where it is 3.35 and 3.34, so it has no Abbe number.", "Sunlight (AM1.5G) offers 49.8 mA/cm² above the band gap of 0.97 eV, of which a film 500 nm thick on a mirror, with no reflection at its front, absorbs 47.9. With only the radiative loss of a perfect absorber with that gap, a film's efficiency would be 30.1%. That is as uncertain as the absorption near the edge.", "The shift exceeds the gap that it corrects, so the strength of the absorption near the edge is uncertain. Where that absorption is strong, the index is uncertain too, even at long wavelengths. In a magnet one shift for all transitions is crude, and those within an ion's own shell, which colour many such crystals, are missing. If p, d or f levels of Te form a band edge, spin–orbit coupling mixes them, which can shrink the spread between polarisations.", "The remaining notes are on the crystal's structure and ground state.", "Without a U, the gap in r²SCAN of a compound with moments on an open d shell can be several times too narrow."]}, "run_times": {"this_property": ["HSE06 single point with band energies, 2 runs (16 atoms, 25 k-points, bands at 5 k-points, spin-polarised): 66 to 67 s each on 16 vCPUs (AMD EPYC).", "PBEsol+U single point, 2 runs (16 atoms, 15 k-points, spin-polarised): 12 to 13 s each on 4 vCPUs (AMD EPYC).", "PBEsol+U search for the lowest filling of the orbitals (16 atoms, 15 k-points, spin-polarised, light settings): 29 s on 4 vCPUs (AMD EPYC).", "r²SCAN single point with independent-particle optics (16 atoms, 240 k-points, 193 bands, k·p interpolation between the k-points, spin-polarised): 3.9 min on 16 vCPUs (AMD EPYC).", "r²SCAN single point with independent-particle optics (16 atoms, 240 k-points, 1 k-point for the optics, 31 empty bands, spin-polarised): 1.9 min on 16 vCPUs (AMD EPYC).", "Together these used 2.2 vCPU-hours."]}}